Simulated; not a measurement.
{"subject": "Diffusion of O along the Σ9 (221)[1-10] symmetric tilt boundary of Al (fcc)", "series": ["Solutes and the host's own atoms diffusing along the Σ9 (221)[1-10] symmetric tilt boundary of Al (fcc), in which the moving element changes", "Diffusion of O along grain boundaries of Al (fcc), in which the boundary changes", "Diffusion of O along the Σ9 (221)[1-10] symmetric tilt boundary of metals, in which the host changes"], "method": "Plane-wave PAW r²SCAN, at a cutoff of 540 eV, with no spin–orbit coupling, zero-point energy, tunnelling or entropy. The periodic cell has 160 sites and one defect, 10.2 Å from its images. Its size is fixed, as are the atoms at its second boundary, 13.7 Å away. The perfect crystal's cell has 108 sites, and meshes that are about as dense. A learned potential proposed the defect's forms and the hops between them, some of several atoms at once, within about 4.5 Å of the boundary. An optimiser of ours then relaxed on r²SCAN's forces the forms that might be lowest, and the forms and saddles of the lowest routes, aiming at 0.03 eV/Å, on 4 k-points and with a Gaussian smearing of 0.25 eV. Those runs had no spin. Hops in which atoms pass from site to site in a ring round the cell were left out. Each relaxed hop was traced from end to end, in steps that move no atom by more than about 1 Å, so a short one may have no points but its ends and its top. No frequencies were calculated. Each energy is a single point on 22 k-points, with a search for lower electronic states, extrapolated from a smearing of 0.15 eV. There the program solves a few k-points and interpolates to the rest, and the search's trials take a coarser mesh. The other methods are such single points on r²SCAN's deciding structures, on 22 k-points, scaled to their own volume of Al: PBEsol (510 eV, lengths × 1.0048) and RPBE (510 eV, lengths × 1.0177). Lengths, charges and moments are r²SCAN's. A route is a chain of hops that carries O on without end, at least partly along the named direction, and its migration barrier is its highest point over that defect's lowest form. Each activation energy counts from the lowest state in its own cell, so where the boundary binds the mover it can have a higher one than the crystal and still carry more. An activation energy adds the cost of forming that defect from the lowest state of O in the same cell, with the host's atoms taken from or given to the perfect crystal. O was made to travel only as an interstitial.", "known_errors": "In random cases without a gap, a second search, twice as hard and on another potential, changed the easiest direction's value by 0.03 eV on average (2% of the mean value), and by over 0.1 eV in 4 of 32, and the other direction's by 0.02 eV on average (1% of the mean value), and by over 0.1 eV in 3 of 32. In tests, mostly of metals' grain boundaries, a new search in a cell of about twice the area changed the easiest direction's value by 0.15 eV on average (8% of the mean value), and by over 0.1 eV in 7 of 12, and the other direction's by 0.13 eV on average (6% of the mean value), and by over 0.1 eV in 3 of 11. One ordered boundary or interface at 0 K isn't a real one, which is more disordered and has many routes.", "lab_check": "This sort missed its lab check, of activation energies in metals. Differences between guests in one metal were off by 0.41 eV, or 148% of their measured size. Differences between metals' self-diffusion were off by 0.50 eV, or 54% of their measured size. Most guests' measurements are of the triple product, which includes segregation, and were compared with the route's top over the guest in the perfect crystal. The median of three of our higher-energy boundaries stood for a polycrystal. Each was taken in its easiest direction, though a real polycrystal needs the harder ones too.", "clean_boundary": {"method": "r²SCAN", "crystal": "fcc", "sigma": 9, "disorientation_deg": 38.94, "energy_J_m2": 0.585, "excess_volume_A": 0.42, "work_of_separation_J_m2": 1.55, "roomiest_hole_radius_A": 2.22, "roomiest_hole_radius_in_the_bulk_A": 2.0, "repeat_in_coincidence_cells": 1, "found_by": "A search of 1,382 trials on interatomic potentials, ranked by the learned PET-MAD, varied the grains' slide, the boundary's number of atoms and its repeat, at the crystal's composition. r²SCAN relaxed the lowest candidates, and this is the lowest of those that ended soundly, or the simplest that ties with it. Another form lies within 3% of its energy."}, "in_the_perfect_crystal": [{"defect": "O on a site", "searched": {"PET-MAD": {"starts": 5, "forms": 1}, "r²SCAN": {"forms": 1}}, "forms": [{"form": "A", "O": {"neighbours_A": {"Al": [1.79, 1.8, 1.8]}, "next_atom_beyond_those_A": 3.31, "Voronoi_volume_A3": 13.9, "from_the_nearest_Al_site_A": 1.72}, "over_the_lowest_form_eV": {"r²SCAN": 0.0}}], "lowest_form_over_the_lowest_state_of_O_here_eV": {"r²SCAN": 0.62, "PBEsol": 0.69, "RPBE": 0.5}}, {"defect": "O as an interstitial", "searched": {"PET-MAD": {"starts": 19, "forms": 1, "paths": 5}, "r²SCAN": {"forms": 1, "paths": 1}}, "forms": [{"form": "A", "O": {"neighbours_A": {"Al": [1.86, 1.86, 1.86, 1.87]}, "next_atom_beyond_those_A": 3.32, "Voronoi_volume_A3": 10.1}, "over_the_lowest_form_eV": {"r²SCAN": 0.0}}], "lowest_form_over_the_lowest_state_of_O_here_eV": {"r²SCAN": 0.0, "PBEsol": 0.0, "RPBE": 0.0}, "main_hops": [{"hop": 1, "between_forms": ["A", "A"], "atoms_that_move_A": [["O", 2.0]], "O_at_the_top": {"neighbours_A": {"Al": [1.8, 1.8, 2.08, 2.08]}, "next_atom_beyond_those_A": 2.84, "Voronoi_volume_A3": 9.9}, "top_over_its_two_ends_eV": {"r²SCAN": [1.24, 1.24]}, "top_over_the_lowest_form_eV": {"r²SCAN": 1.24}}], "lowest_route_in_any_direction": {"hops_in_a_repeat": 2, "repeat_A": 2.83, "highest_hop": 1, "migration_barrier_eV": {"r²SCAN": 1.24, "PBEsol": 1.04, "RPBE": 1.01}}}], "at_the_boundary": [{"defect": "O on a site", "searched": {"PET-MAD": {"starts": 22, "forms": 7}, "r²SCAN": {"forms": 4}}, "forms": [{"form": "A", "O": {"height_A": 1.44, "neighbours_A": {"Al": [1.79, 1.8, 1.83]}, "next_atom_beyond_those_A": 3.3, "Voronoi_volume_A3": 14.7, "from_the_nearest_Al_site_A": 1.61}, "over_the_lowest_form_eV": {"r²SCAN": 0.0}}, {"form": "B", "O": {"height_A": 1.37, "neighbours_A": {"Al": [1.79, 1.79, 1.82]}, "next_atom_beyond_those_A": 3.16, "Voronoi_volume_A3": 13.8, "from_the_nearest_Al_site_A": 1.56}, "over_the_lowest_form_eV": {"r²SCAN": 0.11}}], "lowest_form_over_the_lowest_state_of_O_here_eV": {"r²SCAN": 0.51, "PBEsol": 0.62, "RPBE": 0.44}}, {"defect": "O as an interstitial", "searched": {"PET-MAD": {"starts": 70, "forms": 30, "paths": 812}, "r²SCAN": {"forms": 20, "paths": 27, "further_tops_looked_at": 63}}, "forms": [{"form": "A", "O": {"height_A": 0.05, "neighbours_A": {"Al": [1.88, 1.89, 1.89, 1.9]}, "next_atom_beyond_those_A": 3.41, "Voronoi_volume_A3": 11.4}, "over_the_lowest_form_eV": {"r²SCAN": 0.0}}, {"form": "B", "O": {"height_A": 1.53, "neighbours_A": {"Al": [1.81, 1.81, 1.82]}, "next_atom_beyond_those_A": 2.57, "Voronoi_volume_A3": 12.0}, "over_the_lowest_form_eV": {"r²SCAN": 0.37}}, {"form": "C", "O": {"height_A": 2.04, "neighbours_A": {"Al": [1.86, 1.86, 1.86, 1.94]}, "next_atom_beyond_those_A": 3.26, "Voronoi_volume_A3": 10.8}, "over_the_lowest_form_eV": {"r²SCAN": 0.37}}, {"form": "D", "O": {"height_A": 1.33, "neighbours_A": {"Al": [1.85, 1.85, 1.91, 2.06]}, "next_atom_beyond_those_A": 3.19, "Voronoi_volume_A3": 11.5}, "over_the_lowest_form_eV": {"r²SCAN": 0.38}}, {"form": "E", "O": {"height_A": 1.0, "neighbours_A": {"Al": [1.85, 1.86, 1.92, 1.92]}, "next_atom_beyond_those_A": 3.09, "Voronoi_volume_A3": 10.5}, "over_the_lowest_form_eV": {"r²SCAN": 0.57}}, {"form": "F", "O": {"height_A": 0.92, "neighbours_A": {"Al": [1.84, 1.96, 1.98, 1.98]}, "next_atom_beyond_those_A": 2.81, "Voronoi_volume_A3": 11.2}, "over_the_lowest_form_eV": {"r²SCAN": 0.66}}, {"form": "G", "O": {"height_A": 0.99, "neighbours_A": {"Al": [1.79, 1.81, 1.81]}, "next_atom_beyond_those_A": 2.95, "Voronoi_volume_A3": 12.3}, "over_the_lowest_form_eV": {"r²SCAN": 0.68}}, {"form": "H", "O": {"height_A": 0.66, "neighbours_A": {"Al": [1.83, 1.91, 1.96, 1.99]}, "next_atom_beyond_those_A": 3.11, "Voronoi_volume_A3": 11.2, "Bader_charge_e": -1.92}, "over_the_lowest_form_eV": {"r²SCAN": 0.75}}], "lowest_form_over_the_lowest_state_of_O_here_eV": {"r²SCAN": 0.0, "PBEsol": 0.0, "RPBE": 0.0}, "main_hops": [{"hop": 1, "between_forms": ["F", "C"], "atoms_that_move_A": [["O", 3.09]], "O_at_the_top": {"height_A": 0.78, "neighbours_A": {"Al": [1.82, 1.85, 1.9, 2.31]}, "next_atom_beyond_those_A": 3.02, "Voronoi_volume_A3": 11.7, "Bader_charge_e": -1.89}, "top_over_its_two_ends_eV": {"r²SCAN": [0.12, 0.41]}, "top_over_the_lowest_form_eV": {"r²SCAN": 0.78}}, {"hop": 2, "between_forms": ["G", "C"], "atoms_that_move_A": [["O", 1.81]], "O_at_the_top": {"height_A": 0.64, "neighbours_A": {"Al": [1.8, 1.88, 1.88, 2.37]}, "next_atom_beyond_those_A": 3.05, "Voronoi_volume_A3": 11.7}, "top_over_its_two_ends_eV": {"r²SCAN": [0.11, 0.42]}, "top_over_the_lowest_form_eV": {"r²SCAN": 0.79}}, {"hop": 3, "between_forms": ["E", "B"], "atoms_that_move_A": [["O", 1.7]], "O_at_the_top": {"height_A": 1.06, "neighbours_A": {"Al": [1.81, 1.81, 1.82]}, "next_atom_beyond_those_A": 2.42, "Voronoi_volume_A3": 11.7}, "top_over_its_two_ends_eV": {"r²SCAN": [0.25, 0.45]}, "top_over_the_lowest_form_eV": {"r²SCAN": 0.82}}, {"hop": 4, "between_forms": ["F", "D"], "atoms_that_move_A": [["O", 2.32]], "O_at_the_top": {"height_A": 1.01, "neighbours_A": {"Al": [1.82, 1.86, 1.9]}, "next_atom_beyond_those_A": 2.78, "Voronoi_volume_A3": 11.7}, "top_over_its_two_ends_eV": {"r²SCAN": [0.49, 0.77]}, "top_over_the_lowest_form_eV": {"r²SCAN": 1.15}}, {"hop": 5, "between_forms": ["E", "H"], "atoms_that_move_A": [["O", 2.06]], "O_at_the_top": {"height_A": 0.03, "neighbours_A": {"Al": [1.81, 1.85, 1.93]}, "next_atom_beyond_those_A": 2.43, "Voronoi_volume_A3": 11.5}, "top_over_its_two_ends_eV": {"r²SCAN": [0.6, 0.42]}, "top_over_the_lowest_form_eV": {"r²SCAN": 1.17}}], "lowest_route_along_[1-10]": {"hops_in_a_repeat": 2, "repeat_A": {"[1-10]": 2.82, "[11-4]": 0.0}, "highest_hop": 2, "migration_barrier_eV": {"r²SCAN": 0.79, "PBEsol": 0.67, "RPBE": 0.65}}, "lowest_route_along_[11-4]": {"hops_in_a_repeat": 12, "repeat_A": {"[1-10]": 8.47, "[11-4]": 8.47}, "highest_hop": 5, "migration_barrier_eV": {"r²SCAN": 1.17, "PBEsol": 1.02, "RPBE": 0.98}}}], "result": {"in the perfect crystal": {"carried_in_r²SCAN_by": "O as an interstitial", "activation_energy_eV": {"r²SCAN": 1.24, "PBEsol": 1.04, "RPBE": 1.01}}, "along [1-10]": {"carried_in_r²SCAN_by": "O as an interstitial", "activation_energy_eV": {"r²SCAN": 0.79, "PBEsol": 0.67, "RPBE": 0.65}}, "along [11-4]": {"carried_in_r²SCAN_by": "O as an interstitial", "activation_energy_eV": {"r²SCAN": 1.17, "PBEsol": 1.02, "RPBE": 0.98}}, "segregation_energy_eV_negative_if_bound": {"r²SCAN": -0.38, "PBEsol": -0.28, "RPBE": -0.3}, "easiest_top_over_the_lowest_state_in_the_perfect_crystal_eV": {"r²SCAN": 0.41, "PBEsol": 0.39, "RPBE": 0.35}, "easiest_direction_less_the_perfect_crystal_eV": {"r²SCAN": -0.45, "PBEsol": -0.37, "RPBE": -0.36}, "agreement": "The methods agree on the sign. In r²SCAN, PBEsol and RPBE the activation energy is lower along the boundary. They span 0.09 eV, or 20% of the largest.", "with_the_segregation_energy_counted": {"about": "That difference plus the segregation energy is the change in the activation energy of the flux of O, while it's dilute and in equilibrium with the perfect crystal. A strongly bound one soon fills its sites, and then gains less.", "easiest_direction_less_the_perfect_crystal_eV": {"r²SCAN": -0.83, "PBEsol": -0.65, "RPBE": -0.66}, "agreement": "The methods agree on the sign. In r²SCAN, PBEsol and RPBE that flux has a lower activation energy along the boundary. They span 0.18 eV, or 22% of the largest."}, "log10_rates": {"about": "The common logarithm of (kT/h) exp(−E/kT), per second, with that activation energy as E. The prefactor is assumed, and entropies and correlation are left out, so it may be off by a few powers of ten.", "at_100_C": {"easiest direction": {"r²SCAN": 2.2, "PBEsol": 3.8, "RPBE": 4.1, "spread": 1.9}, "perfect crystal": {"r²SCAN": -3.9, "PBEsol": -1.2, "RPBE": -0.8, "spread": 3.1}}, "at_400_C": {"easiest direction": {"r²SCAN": 7.2, "PBEsol": 8.1, "RPBE": 8.3, "spread": 1.1}, "perfect crystal": {"r²SCAN": 3.9, "PBEsol": 5.4, "RPBE": 5.6, "spread": 1.7}}}}, "structures": {"of": "O as an interstitial, at the boundary, relaxed in r²SCAN", "cell_A": [[5.6493, 8.4739, 0.0], [-5.6493, 8.4739, 0.0], [0.0, 0.0, 27.4656]], "boundary_at_z_A": 13.73, "symbols": "Al Al Al Al Al Al Al Al Al Al Al Al Al Al Al Al Al Al Al Al Al Al Al Al Al Al Al Al Al Al Al Al Al Al Al Al Al Al Al Al Al Al Al Al Al Al Al Al Al Al Al Al Al Al Al Al Al Al Al Al Al Al Al Al Al Al Al Al Al Al Al Al Al Al Al Al Al Al Al Al Al Al Al Al Al Al Al Al Al Al Al Al Al Al Al Al Al Al Al Al Al Al Al Al Al Al Al Al Al Al Al Al Al Al Al Al Al Al Al Al Al Al Al Al Al Al Al Al Al Al Al Al Al Al Al Al Al Al Al Al Al Al Al Al Al Al Al Al Al Al Al Al Al Al Al Al Al Al Al Al O", "lowest_form_A": [[-1.41, 13.68, 0.6], [-2.82, 15.96, 1.24], [-1.41, 9.91, 1.79], [-2.82, 14.15, 25.67], [-1.41, 11.72, 26.23], [-2.82, 9.44, 26.87], [1.41, 5.2, 0.6], [0.0, 7.48, 1.24], [1.41, 1.44, 1.79], [0.0, 5.68, 25.67], [1.41, 3.25, 26.23], [0.0, 0.96, 26.87], [1.41, 13.68, 0.6], [0.0, 15.96, 1.24], [1.41, 9.91, 1.79], [0.0, 14.15, 25.67], [1.41, 11.72, 26.23], [0.0, 9.44, 26.87], [4.24, 13.68, 0.6], [2.82, 15.96, 1.24], [4.24, 9.91, 1.79], [2.82, 14.15, 25.67], [4.24, 11.72, 26.23], [2.82, 9.44, 26.87], [-2.82, 12.22, 2.5], [-1.41, 14.58, 3.24], [-2.83, 8.49, 3.84], [-1.42, 10.82, 4.52], [-2.83, 13.17, 5.19], [-1.42, 15.55, 5.85], [-2.83, 9.43, 6.52], [-1.42, 11.78, 7.18], [-2.83, 14.12, 7.85], [-1.42, 16.5, 8.51], [-2.84, 10.38, 9.19], [-1.43, 12.71, 9.86], [-2.84, 15.09, 10.46], [-1.4, 9.0, 11.17], [-2.83, 11.29, 11.92], [-1.45, 13.71, 12.46], [-2.86, 16.0, 13.11], [-1.41, 11.76, 14.32], [-2.84, 9.48, 14.97], [-1.44, 15.49, 15.54], [-2.84, 13.19, 16.25], [-1.42, 10.82, 16.98], [-2.83, 16.92, 17.58], [-1.42, 14.58, 18.27], [-2.83, 12.24, 18.94], [-1.42, 9.87, 19.6], [-2.83, 16.0, 20.26], [-1.41, 13.65, 20.94], [-2.82, 11.3, 21.6], [-1.41, 8.93, 22.26], [-2.83, 15.06, 22.94], [-1.41, 12.72, 23.62], [-2.82, 10.34, 24.22], [-1.41, 16.45, 24.96], [0.0, 3.75, 2.5], [1.41, 6.11, 3.24], [-0.0, 0.02, 3.84], [1.41, 2.35, 4.52], [-0.0, 4.7, 5.19], [1.41, 7.08, 5.85], [-0.0, 0.95, 6.52], [1.4, 3.3, 7.19], [-0.01, 5.65, 7.85], [1.4, 8.04, 8.51], [-0.01, 1.91, 9.19], [1.4, 4.23, 9.87], [-0.0, 6.62, 10.46], [1.4, 0.53, 11.19], [-0.02, 2.82, 11.92], [1.4, 5.24, 12.48], [0.01, 7.52, 13.11], [1.4, 3.29, 14.32], [0.0, 1.0, 14.97], [1.4, 7.01, 15.51], [-0.0, 4.71, 16.25], [1.4, 2.35, 16.98], [-0.01, 8.45, 17.57], [1.41, 6.12, 18.26], [-0.0, 3.77, 18.94], [1.41, 1.4, 19.6], [-0.0, 7.52, 20.26], [1.41, 5.17, 20.94], [-0.0, 2.82, 21.6], [1.41, 0.45, 22.27], [-0.0, 6.58, 22.94], [1.41, 4.25, 23.62], [-0.0, 1.87, 24.22], [1.41, 7.98, 24.96], [-0.0, 12.22, 2.5], [1.41, 14.58, 3.24], [-0.0, 8.49, 3.84], [1.41, 10.82, 4.52], [-0.0, 13.17, 5.2], [1.41, 15.55, 5.86], [-0.01, 9.43, 6.51], [1.41, 11.78, 7.18], [-0.01, 14.13, 7.86], [1.4, 16.5, 8.52], [-0.01, 10.38, 9.17], [1.4, 12.7, 9.86], [-0.01, 15.09, 10.49], [1.4, 9.0, 11.19], [-0.01, 11.29, 11.92], [1.4, 13.66, 12.49], [-0.12, 16.08, 13.09], [1.41, 11.7, 14.34], [-0.01, 9.45, 14.97], [1.4, 15.46, 15.56], [-0.01, 13.18, 16.26], [1.4, 10.81, 16.99], [-0.0, 16.92, 17.58], [1.41, 14.58, 18.28], [-0.01, 12.24, 18.94], [1.41, 9.87, 19.61], [-0.0, 16.0, 20.27], [1.41, 13.64, 20.94], [-0.0, 11.3, 21.6], [1.41, 8.93, 22.27], [-0.0, 15.06, 22.94], [1.41, 12.72, 23.62], [0.0, 10.34, 24.22], [1.41, 16.46, 24.96], [2.83, 12.22, 2.5], [4.24, 14.58, 3.24], [2.82, 8.49, 3.84], [4.24, 10.82, 4.52], [2.82, 13.17, 5.19], [4.23, 15.55, 5.85], [2.82, 9.43, 6.51], [4.23, 11.78, 7.18], [2.81, 14.13, 7.85], [4.22, 16.5, 8.52], [2.81, 10.38, 9.17], [4.23, 12.71, 9.86], [2.81, 15.09, 10.49], [4.2, 9.0, 11.17], [2.81, 11.3, 11.92], [4.25, 13.71, 12.45], [2.92, 16.08, 13.09], [4.22, 11.75, 14.32], [2.82, 9.45, 14.97], [4.25, 15.49, 15.54], [2.83, 13.18, 16.27], [4.23, 10.82, 16.98], [2.81, 16.92, 17.59], [4.23, 14.59, 18.27], [2.82, 12.24, 18.94], [4.23, 9.87, 19.61], [2.82, 16.0, 20.27], [4.23, 13.65, 20.94], [2.82, 11.3, 21.6], [4.24, 8.93, 22.27], [2.82, 15.06, 22.94], [4.24, 12.72, 23.62], [2.83, 10.34, 24.22], [4.24, 16.46, 24.96], [1.4, 15.12, 13.68]], "top_of_the_easiest_route_A": [[-1.41, 13.68, 0.6], [-2.82, 15.96, 1.24], [-1.41, 9.91, 1.79], [-2.82, 14.15, 25.67], [-1.41, 11.72, 26.23], [-2.82, 9.44, 26.87], [1.41, 5.2, 0.6], [0.0, 7.48, 1.24], [1.41, 1.44, 1.79], [0.0, 5.68, 25.67], [1.41, 3.25, 26.23], [0.0, 0.96, 26.87], [1.41, 13.68, 0.6], [0.0, 15.96, 1.24], [1.41, 9.91, 1.79], [0.0, 14.15, 25.67], [1.41, 11.72, 26.23], [0.0, 9.44, 26.87], [4.24, 13.68, 0.6], [2.82, 15.96, 1.24], [4.24, 9.91, 1.79], [2.82, 14.15, 25.67], [4.24, 11.72, 26.23], [2.82, 9.44, 26.87], [-2.84, 12.22, 2.51], [-1.45, 14.58, 3.25], [-2.87, 8.49, 3.84], [-1.47, 10.82, 4.52], [-2.88, 13.18, 5.2], [-1.5, 15.56, 5.86], [-2.91, 9.43, 6.51], [-1.51, 11.78, 7.19], [-2.94, 14.14, 7.86], [-1.55, 16.51, 8.54], [-2.96, 10.38, 9.17], [-1.56, 12.73, 9.85], [-3.01, 15.13, 10.53], [-1.61, 8.94, 11.13], [-2.91, 11.26, 11.9], [-1.54, 13.71, 12.49], [-2.94, 15.94, 13.23], [-1.27, 11.72, 14.3], [-2.65, 9.44, 14.93], [-1.33, 15.48, 15.56], [-2.71, 13.16, 16.25], [-1.29, 10.81, 16.96], [-2.72, 16.92, 17.6], [-1.32, 14.58, 18.27], [-2.73, 12.24, 18.93], [-1.34, 9.88, 19.6], [-2.75, 16.0, 20.27], [-1.35, 13.65, 20.93], [-2.76, 11.3, 21.6], [-1.36, 8.93, 22.26], [-2.78, 15.06, 22.94], [-1.38, 12.72, 23.62], [-2.8, 10.34, 24.22], [-1.39, 16.46, 24.96], [-0.02, 3.74, 2.5], [1.38, 6.11, 3.24], [-0.04, 0.02, 3.84], [1.36, 2.35, 4.52], [-0.06, 4.7, 5.19], [1.34, 7.08, 5.86], [-0.1, 0.95, 6.52], [1.31, 3.3, 7.19], [-0.11, 5.65, 7.84], [1.28, 8.04, 8.53], [-0.13, 1.9, 9.2], [1.28, 4.24, 9.87], [-0.16, 6.61, 10.47], [1.25, 0.49, 11.2], [-0.09, 2.79, 11.9], [1.3, 5.18, 12.48], [-0.24, 7.19, 13.18], [1.54, 3.25, 14.33], [0.16, 0.98, 14.96], [1.5, 6.98, 15.63], [0.1, 4.7, 16.26], [1.53, 2.35, 16.98], [0.11, 8.47, 17.56], [1.5, 6.11, 18.28], [0.09, 3.78, 18.94], [1.49, 1.4, 19.6], [0.07, 7.53, 20.25], [1.48, 5.18, 20.94], [0.06, 2.83, 21.6], [1.46, 0.45, 22.27], [0.04, 6.58, 22.94], [1.44, 4.25, 23.62], [0.03, 1.87, 24.22], [1.43, 7.98, 24.96], [-0.02, 12.22, 2.5], [1.38, 14.58, 3.24], [-0.04, 8.49, 3.84], [1.36, 10.82, 4.51], [-0.06, 13.17, 5.19], [1.33, 15.55, 5.85], [-0.09, 9.43, 6.51], [1.31, 11.78, 7.18], [-0.12, 14.13, 7.84], [1.27, 16.51, 8.51], [-0.13, 10.38, 9.19], [1.28, 12.73, 9.83], [-0.17, 15.1, 10.47], [1.19, 9.02, 11.31], [-0.13, 11.38, 11.83], [1.25, 13.73, 12.46], [-0.12, 15.99, 13.13], [1.56, 11.8, 14.31], [0.22, 9.44, 14.77], [1.48, 15.5, 15.51], [0.11, 13.19, 16.24], [1.52, 10.81, 16.95], [0.11, 16.93, 17.58], [1.51, 14.59, 18.25], [0.09, 12.24, 18.93], [1.49, 9.88, 19.6], [0.07, 16.0, 20.26], [1.48, 13.65, 20.93], [0.06, 11.3, 21.6], [1.46, 8.93, 22.26], [0.04, 15.06, 22.94], [1.44, 12.73, 23.62], [0.03, 10.34, 24.22], [1.43, 16.45, 24.96], [2.8, 12.22, 2.5], [4.2, 14.58, 3.24], [2.78, 8.49, 3.84], [4.18, 10.82, 4.51], [2.76, 13.17, 5.19], [4.16, 15.55, 5.84], [2.73, 9.43, 6.52], [4.14, 11.77, 7.18], [2.71, 14.12, 7.83], [4.11, 16.5, 8.49], [2.68, 10.37, 9.18], [4.11, 12.69, 9.83], [2.65, 15.07, 10.43], [4.04, 8.97, 11.27], [2.7, 11.29, 11.86], [4.02, 13.59, 12.4], [2.7, 15.97, 13.1], [4.37, 11.75, 14.32], [3.04, 9.46, 15.03], [4.31, 15.53, 15.59], [2.93, 13.2, 16.24], [4.35, 10.83, 17.0], [2.93, 16.94, 17.57], [4.34, 14.59, 18.26], [2.91, 12.25, 18.93], [4.32, 9.88, 19.61], [2.9, 16.0, 20.26], [4.3, 13.65, 20.94], [2.88, 11.3, 21.6], [4.29, 8.93, 22.27], [2.86, 15.06, 22.94], [4.27, 12.72, 23.63], [2.85, 10.35, 24.22], [4.25, 16.45, 24.96], [0.71, 8.72, 13.1]]}, "run_times": ["search for forms and paths on the learned potential PET-MAD, 22 runs (108 to 161 atoms): 2 to 5,408 s each on 8 vCPUs (AMD EPYC, AMD EPYC 9755, Intel Xeon).", "search for forms and paths on the learned potential PET-MAD, 2 runs (161 atoms): 98 to 5,272 s each on 16 vCPUs (Intel Xeon).", "force constants on the learned potential PET-MAD, from which DFT's optimiser starts, 18 runs (160 to 161 atoms): 53 to 393 s each on 8 vCPUs (AMD EPYC, Intel Xeon).", "r²SCAN relaxations of forms, paths and saddles in the DFT code, 23 runs (160 to 161 atoms): 9 to 168 s each on one H100.", "r²SCAN single point, with a search for lower electronic states, in the DFT code, 16 runs (160 to 161 atoms): 19 to 34 s each on one H100.", "PBEsol stresses of the perfect crystal, for its lattice, in the DFT code (1 atoms): 4 s on 16 vCPUs (AMD EPYC).", "PBEsol single point, with a search for lower electronic states, in the DFT code, 6 runs (160 to 161 atoms): 16 to 34 s each on one H100.", "RPBE stresses of the perfect crystal, for its lattice, in the DFT code (1 atoms): 4 s on 16 vCPUs (AMD EPYC).", "RPBE single point, with a search for lower electronic states, in the DFT code, 6 runs (160 to 161 atoms): 17 to 20 s each on one H100.", "r²SCAN relaxations of forms, paths and saddles in the DFT code, 3 runs (108 to 109 atoms): 75 to 111 s each on 8 vCPUs (AMD EPYC).", "r²SCAN single point, with a search for lower electronic states, in the DFT code (108 atoms): 71 s on 16 vCPUs (AMD EPYC).", "PBEsol single point, with a search for lower electronic states, in the DFT code (108 atoms): 12 s on one H200.", "RPBE single point, with a search for lower electronic states, in the DFT code (108 atoms): 12 s on one H200.", "r²SCAN single point, with a search for lower electronic states, in the DFT code, 3 runs (108 to 109 atoms): 133 to 138 s each on 8 vCPUs (AMD EPYC).", "PBEsol single point, with a search for lower electronic states, in the DFT code, 3 runs (108 to 109 atoms): 65 to 68 s each on 8 vCPUs (AMD EPYC).", "RPBE single point, with a search for lower electronic states, in the DFT code, 3 runs (108 to 109 atoms): 69 to 82 s each on 8 vCPUs (AMD EPYC)."]}